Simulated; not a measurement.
{"formula": "NiMoO4", "space_group": "P2/c", "property": "core-level shift in X-ray photoemission", "of": {"line": "Mo 3d", "reference": "molybdenum, in space group 229"}, "method": {"name": "r²SCAN without a U or spin–orbit coupling, with a core electron taken out of one atom in a supercell of 96 atoms, and the valence electrons relaxed (ΔSCF). Our own script subtracts the reference crystal's result", "program": "VASP 6.6.1, with our DFT code and pydefect 0.10.1 for a charged supercell's images", "known_error": "Our only tests on magnets were ten lines of Fe, Co, Ni, NiO, Co₃Sn₂S₂, CuBi₂O₄ and VN (to which r²SCAN gives moments), of which divalent Cu's lay 1.5 eV below the measured one, and the others from 0.7 below to 0.4 above, while in ionic oxides without moments most lines were about 1 eV too high."}, "notes": ["The hole leaves the supercell charged. The screening part includes a correction of +0.33 eV for its periodic images, with the electrons' permittivity of 5.8 to 6.9 that our DFT code gives in PBEsol+U.", "Counted from the valence band's top, as the known error's measurements of such crystals are too, a shift tells as much of that top as of the atom's charge. Counted from the Fermi level, as most spectra are, the line would lie higher by up to that top's real distance from the conduction band. The top is r²SCAN's, whose error differs between kinds of state, so a small shift between two crystals with unlike tops may be the functional's.", "A positive shift is a higher binding energy than the reference's. The initial-state part is from the level's depth in the ground state, and the screening part is positive where the hole is screened less well than in the reference. Satellites, vibrations and surfaces are left out.", "The level's depth is from the crystal's own cell, and the screening part from two runs of the supercell with the same settings, with the hole and without. There the hole's atom is a species of its own, and the others may have softer PAW files.", "The reference was calculated at its measured structure.", "The remaining notes are on the crystal's structure and ground state.", "In our tests on oxides of divalent Mn or Ni, the gap in r²SCAN with a U was mostly too narrow, by up to 1.8 eV.", "r²SCAN+U can choose the wrong magnetic order, or give one to a crystal that really has none."], "structure": {"cell": {"a": 4.603, "b": 5.687, "c": 4.871, "beta": 90.77}, "sites": [["Ni", "2e", 0, 0.1611, 0.25], ["Mo", "2f", 0.5, 0.6862, 0.25], ["O", "4g", 0.2425, 0.122, 0.9056], ["O", "4g", 0.2798, 0.3922, 0.4341]], "relaxed_in": "r²SCAN+U (U = 2.4 eV on Ni and 2.7 eV on Mo)", "starting_structure": "a calculated one from the Materials Project"}, "values": {"binding_energy_from_the_valence_band_top_eV": 230.22, "binding_energy_shift_eV": 2.32, "initial_state_part_eV": 1.25, "screening_part_eV": 1.07, "counted_from": "the valence band's top", "reference_counted_from": "the Fermi level"}, "ground_state": {"method": "r²SCAN+U", "program": "our DFT code", "energy_above_hull_meV_per_atom": 0, "magnetic_order": "antiferromagnetic"}, "notes_on_the_results": {"notes": ["The spins were started in the crystal's antiferromagnetic order, but without its U. The reference, molybdenum, is calculated with no moments allowed, so any shift includes what the moments themselves do."]}, "run_times": {"this_property": ["Our DFT code, PBEsol+U DFPT permittivity and Born charges with their ground state (24 atoms, 72 k-points, further k-points of its own for the field's response, spin-polarised): 83 s on 16 vCPUs (AMD EPYC).", "pydefect, image-charge correction: 2 s on 4 vCPUs (AMD EPYC).", "Its runs, timed or not, include those on its reference."]}}